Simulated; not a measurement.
{"formula": "Pd2CuZn3", "space_group": "P4/mmm", "property": "optical response and colour of a metal", "method": {"name": "r²SCAN", "program": "dft", "known_error": "In our tests on 21 metals, its reflectance near 633 nm missed the measured one by 4 percentage points in the median, but by 19 to 28 in copper, TiN and AuAl₂, and in an earlier test by 38 in VN."}, "notes": ["The spectrum is that of independent particles, without local fields or spin–orbit coupling. The free electrons' damping isn't calculated, but taken as 0.1 eV. The transitions between bands are smeared by 0.1 eV, and their lifetimes, which would smooth peaks and dips, are left out.", "A reflectance is a flat surface's at normal incidence, and the colour is that of its mirror reflection in daylight. They and ε are means over polarisations. The film is free-standing and has that mean ε, and the sunlight is AM1.5G. The sphere is far smaller than the wavelength, and a value for a range is a mean over photon energy.", "The lowest plasmon is taken as the first energy at which ε₁ rises through zero with an ε₂ under 2, or under 5 if that zero is sharp. The strongest peak of energy loss can lie far higher. Over 8 eV ε₁ often grazes zero, so the plasmon can be many eV wide, and another zero could have counted. Its energy hasn't been tested against measurement."], "structure": {"cell": {"a": 2.942, "c": 9.321}, "sites": [["Pd", "2g", 0, 0, 0.3285], ["Cu", "1a", 0, 0, 0], ["Zn", "1d", 0.5, 0.5, 0.5], ["Zn", "2h", 0.5, 0.5, 0.1548]], "relaxed_in": "r²SCAN", "starting_structure": "a calculated one from the Alexandria database"}, "values": {"unscreened_plasma_energy_of_free_electrons_eV": 7.25, "least_unscreened_plasma_energy_over_polarisations_eV": 7.12, "polarisation_of_plasmon_and_onset": "none, as they are those of the mean ε", "lowest_plasmon_eV": 12.65, "interband_onset_eV": null, "reflectance_percent": {"450 nm": 51, "550 nm": 66, "633 nm": 77, "650 nm": 79}, "permittivity_at_633_nm": {"ε1": -13, "ε2": 7.4}, "interband_ε2": {"0.5 eV": 29, "0.75 eV": 50, "1 eV": 35, "1.25 eV": 18, "1.5 eV": 13, "2 eV": 6.6, "3 eV": 7.0, "5 eV": 7.8}, "plasmonic_quality_−ε1/ε2_at_633_nm": 1.8, "colour_CIELAB": {"L*": 85, "a*": 4, "b*": 13, "C*": 14}, "sunlight_absorbed_by_an_opaque_piece_percent": 25, "daylight_through_a_10_nm_film_percent": 43, "width_of_hyperbolic_range_eV": 0.0, "absorption_of_a_small_sphere_in_water_um2_per_um3": {"400 to 700 nm": 28, "700 to 1350 nm": 2.7}, "mean_interband_ε2_from_800_to_2500_nm": 31}, "ground_state": {"method": "r²SCAN", "program": "dft", "energy_above_hull_meV_per_atom": 15, "magnetic_order": "none"}, "notes_on_the_results": {"notes": ["The free electrons' plasma energy is 7.25 eV (7.1 across c and 7.5 along c). The mean ε₁ first rises through zero at 3.86 eV, but with an ε₂ of 6.4 that is too damped to count as a plasmon. The lowest zero that is sharp, or has little loss, is the plasmon at 12.65 eV.", "Up to 8 eV, the mean ε₂ of the transitions between bands has local peaks of 50 at 0.8 eV and 8.8 at 4.9 eV. It is already over 1 at 0.3 eV, the lowest energy that is looked at, so no onset is given. A clear window, in which it stays under 1 just above the plasmon, is looked for only where the plasmon lies under 5 eV.", "At 633 nm, by axis, ε is −11 + 8.0i across c and −18 + 6.4i along c. Depending on the polarisation, it reflects 73% across c and 87% along c, a contrast of 14 points.", "The absorption of a small sphere of it in water has no strong, clear peak between 0.5 and 5 eV, but rises to 66 μm² per μm³ by 5 eV. The sphere's plasmon needs ε₁ near −3.5 and a small ε₂.", "From 4.57 eV to 4.86 eV, ε₁ is negative for one polarisation and positive for another, and that is the widest of several such stretches. But to count as hyperbolic it has to be larger in size than ε₂ in both, and no such range is 0.05 eV wide. Within that stretch it comes nearest at 4.79 eV, where ε is 1.2 + 8.3i across c and −1.3 + 8.6i along c."]}, "run_times": {"this_property": ["r²SCAN single point with independent-particle optics (6 atoms, 726 k-points, 363-point k-mesh for the optics, 83 bands, k·p interpolation between the k-points): 36 s on 4 vCPUs (AMD EPYC)."]}}